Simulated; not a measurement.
{"formula": "MgZrZn", "space_group": "I4mm", "property": "magnetic moments under pressure", "method": {"name": "r²SCAN, from cells of slightly less and more volume with the shape and atoms relaxed, at 0 K", "program": "dft", "known_error": "In our tests of r²SCAN on three strongly magnetic metals, the net moment's fall with pressure was within 12% of the measured one in two of them, but three times too small in YFe₂, and in 29 crystals whose d ln m/d ln V was 1 or more, another meta-GGA found no magnetic order in half, and typically differed by a factor of two in the rest."}, "caution": "The crystal's structure or ground state is in some doubt; see the notes after the results.", "structure": {"cell": {"a": 3.107, "c": 12.033}, "sites": [["Mg", "2a", 0, 0, 0], ["Zr", "2a", 0, 0, 0.3025], ["Zn", "2a", 0, 0, 0.6488]], "relaxed_in": "r²SCAN", "starting_structure": "a calculated one from the Alexandria database"}, "values": {"log_moment_slope_with_log_volume": 1.75, "hydrostatic_bulk_modulus_GPa": 72.8}, "ground_state": {"method": "r²SCAN", "program": "dft", "energy_above_hull_meV_per_atom": 66, "magnetic_order": "ferromagnetic", "kind_of_order_is_decided_in_this_method": false}, "notes_on_the_results": {"notes": ["With 2% less and more volume (steps of 0.02 in ln V), and the shape and atoms relaxed, in the same magnetic order, the pressure changes by +1.51 and −1.40 GPa, which is a bulk modulus of 72.8 GPa. Each 1% of volume changes a by 0.31% and c by 0.38%.", "The integral of the spin density's size, which is 0.18 μB per atom, changes by −3.62% when squeezed and by +3.37% when stretched, so d ln m/d ln V is 1.75. The net moment changes by −0.015 and +0.013 μB per formula unit.", "The remaining notes are on the crystal's structure and ground state.", "The magnetic order is undecided, since the lowest states are too close to rank with confidence. DFT often gives a metal weak moments that the real one lacks, so this one's may not be real."]}, "run_times": {"this_property": ["r²SCAN relaxation in a fixed cell, 5 runs (3 atoms, 3,888 k-points, spin-polarised): from 8 s (1 step) to 72 s (3 steps) on 16 vCPUs, summing to 2.9 min."]}}